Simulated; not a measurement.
{"formula": "KBiCl4", "space_group": "C2/c", "property": "effective masses", "method": {"name": "r²SCAN+rVV10 without spin–orbit coupling or phonons, as the bare bands' conductivity masses, averaged over each edge's carriers at 300 K", "program": "The DFT code and BoltzTraP2 26.3.1"}, "notes": ["A carrier's mass is the harmonic mean over directions.", "The distance to the next band is the least at one k-point, among the states within 0.1 eV of the edge.", "Spin–orbit coupling on its heavy atoms can change the masses markedly.", "Coordinates of k are in the reciprocal axes of the conventional cell.", "The remaining notes are on the crystal's structure and ground state.", "Without spin–orbit coupling, the gap in r²SCAN+rVV10 of a compound of Pb, Bi or Po can be far wider than the real one, as it is in PbTe and Bi₂Te₃.", "With spin–orbit coupling a gap in r²SCAN+rVV10 is usually too narrow, so it needn't be nearer the real one than the gap without."], "caution": "Some of these results are doubtful; see the notes after them.", "values": {"electron_mass_mₑ": 9.4, "electron_masses_by_direction_mₑ": {"at 3° from a": 5.9, "at 3° from the normal to the ab plane": 9.9, "along b": 21}, "electron_density_of_states_mass_mₑ": 12, "effective_density_of_conduction_states_at_300_K_per_cm3": 1.1e+21, "conduction_bottom_at": "near k = (0.4, 1, 0.03)", "distance_to_the_next_conduction_band_eV": 0.0, "hole_mass_mₑ": 3.8, "hole_masses_by_direction_mₑ": {"along [10−1]": 2.1, "at 10° from [101]": 6.3, "along b": 6.3}, "hole_density_of_states_mass_mₑ": 5.8, "effective_density_of_valence_states_at_300_K_per_cm3": 3.5e+20, "valence_top_at": "near k = (0.4, 1, 0.03)", "distance_to_the_next_valence_band_eV": 0.07}, "structure": {"cell": {"a": 7.554, "b": 17.817, "c": 6.363, "beta": 111.25}, "sites": [["K", "4e", 0, 0.1829, 0.25], ["Bi", "4e", 0, 0.4266, 0.25], ["Cl", "8f", 0.2178, 0.4479, 0.6925], ["Cl", "8f", 0.2375, 0.3243, 0.2229]], "relaxed_in": "r²SCAN+rVV10", "starting_structure": "a calculated one from the Alexandria database"}, "ground_state": {"method": "r²SCAN+rVV10", "program": "dft", "energy_above_hull_meV_per_atom": 54, "magnetic_order": "none"}, "notes_on_the_results": {"on_the_method": {"known_error": "We have no test on bands as narrow as its electrons' and holes', whose masses depend strongly on the functional, and whose real carriers often hop as small polarons."}}, "run_times": {"this_property": ["r²SCAN+rVV10 single point with band energies, 5 runs (12 atoms, 24 k-points): from 6 s (bands at 54 k-points) to 19 s (bands at 320 k-points) on 16 vCPUs (AMD EPYC), summing to 74 s.", "r²SCAN+rVV10 single point with band energies (12 atoms, 24 k-points, bands at 2 k-points): 8 s on 4 vCPUs (AMD EPYC).", "BoltzTraP2, band interpolation and Boltzmann transport (12 atoms, 6 bands, 546 irreducible k-points): 7 s on 4 vCPUs (AMD EPYC).", "Together these used 21 vCPU-minutes."]}}